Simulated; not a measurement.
{"film": "amorphous InGaZnO₄", "defect": "an oxygen vacancy", "method": "Plane-wave PAW DFT in VASP 6.6.1, with the potentials In_d, Ga_d_GW, Zn, O and H, at 450 eV, in a periodic amorphous cell of about 72 metal atoms, made self-consistent at the one k-point (¼, ¼, ¼). Each run begins with a rough one in PBEsol, which in a charged cell gives a BRMIX warning, as it starts from neutral atoms. Every run is a single point at a structure that r²SCAN relaxed in our DFT code, in a cell that a learned potential had quenched. A defect's structure is a minimum from a search about one site. It needn't be the lowest there, nor its charge the stable one. The cell has one defect for about 100 O, and a uniform background cancels any charge. Its O are matched to the perfect film's by the least movement, which also names any vacant site, and a distance from the defect is from the nearest of that site and its H. r²SCAN and LAK are meta-GGAs, and HSE06 is a screened hybrid. A shift is a core electron's binding energy, as XPS sees it, less its element's mean in the perfect cell. An initial-state shift has no hole, and is that of the depth of r²SCAN's 1s level, for the metals too. A shift with the hole comes from the cost in total energy of taking an electron from one atom's O 1s, In 3d, Ga 2p or Zn 2p shell and out of the cell, while the valence electrons relax, without spin, and the atoms and the other core electrons are held. That cost less the 1s level's depth is set against its mean over eight O, or two atoms of that metal, drawn at random from the perfect cell, and the difference is added to the initial-state shift. A defect's cell is aligned with the perfect one on the levels of the half of the atoms that lie furthest from the defect. The atoms described are any hydroxyl's O, the nearest metal to any H on metal and, where electrons are trapped, the nearby metal or pair of metals whose spheres gain most s electrons in r²SCAN. Beside an H, those must also match the metals that hold the electrons in our DFT code. If that leaves no O or no metal, the most changed one is added, which is that within 4 Å whose 1s level the defect moves most, up or down. In, Ga and Zn count as bonded to O within 2.65, 2.35 and 2.5 Å, and to H within 2.45, 2.2 and 2.25, and H to O within 1.3.", "film's_making": "The film is modelled by 8 cubic, periodic and stoichiometric cells of 168 atoms, with no surface and no hydrogen of their own. A learned potential cooled each from a melt, at 10 K/ps from 1,900 to 700 K, at no pressure. r²SCAN relaxed the cells to zero pressure, though a cube keeps a shear stress of about 1 GPa, and aged them: it put a vacancy (neutral, and +2) or a proton at each O, or a hydride beside each metal atom, relaxed, undid that and relaxed again, and kept any form that was over 0.04 eV lower with no O–O or metal–metal bond. A wider search can still find lower ones. A sputtered or ALD film isn't made so, and its structure may differ.", "known_errors": "An initial-state shift can have the wrong sign beside a defect: in our first 450 or so defects, r²SCAN's hole added 0.4 to 1.0 eV at a hydroxyl, and took 0.3 to 1.0 eV from a metal with trapped electrons, 0.2 ± 0.1 from a hydride's metal and 0.1 ± 0.2 from an O beside a vacancy. Beside a charged defect that was alone, with no free carriers, the shifts would be roughly 0.2 eV higher for each positive charge and lower for each negative one, which can be 100% of them, and that isn't added. The few drawn atoms leave the zero of the shifts with a hole unsure by about 0.04 eV, or 8% of a shift of 0.5 eV. In five defects' cells, a cutoff of 600 eV or four k-points moved r²SCAN's shifts by at most 0.01 eV, or 2% of their mean size. Between gases, such shifts were within about 5% of those of PySCF with all electrons, though each metal had only two or three gases. No larger cell was tried, and no second code has repeated a film.", "lab_check": "Against hydroxyls' measured O 1s shifts in eight crystalline hydroxides and oxyhydroxides, r²SCAN's were 14% (0.16 eV) off on average, mostly too small, which passes our bar of 25%. LAK's and HSE06's were 12% off. In amorphous InGaZnO₄, ZnGa₂O₄ and ZnAl₂O₄, seven separations of O 1s from a metal's line, less the same in that metal's own oxide, were 92% (0.23 eV) off in r²SCAN, which misses that bar, though the sources themselves scatter by 0.1 to 0.3 eV. The shifts of metal–metal bonds in GaSe and InSe had the right sign and were 33% too small, but are too few for a test. No shift at a vacancy or a hydride was checked.", "series": "XPS shifts: oxygen vacancies in amorphous InGaZnO₄", "cell": {"name": "cell 1, site 157, from a later search", "atoms_with_no_defect": "In24 Ga24 Zn24 O96", "side_Å": 12.93, "film's_density_g/cm³": 5.84}, "charge": "+2", "metals_about_the_vacant_site_in_the_perfect_film": "Zn4", "atoms_within_4_Å_of_the_defect_or_described_below,_by_their_numbers_in_this_cell,_xyz_in_Å": "the vacant site: 0.00 0.00 0.00; Zn 60: 0.48 1.10 1.92; O 145: 1.88 -0.12 1.30; Zn 49: 2.19 -0.92 -0.36; Zn 48: -1.03 1.83 -1.16; O 156: -2.53 -0.65 0.56; O 87: -1.99 0.46 -2.08; O 106: -1.73 2.36 0.48; O 144: 2.34 -0.10 -2.06; O 95: -0.58 -2.90 -1.26; O 85: 0.32 2.42 -2.24; Zn 64: -2.01 -2.26 1.40; Zn 62: -2.84 1.09 1.51; O 131: 1.66 2.53 1.54; O 124: -1.08 1.33 2.96; Ga 47: -3.30 -0.41 -1.11; O 102: 2.82 -2.64 -0.74; O 136: 1.09 -2.68 2.67; In 15: 3.50 1.48 1.11", "atoms": [{"line": "O 1s of atom 95", "is": "the most changed O within 4 Å", "neighbours_(and_how_many_O_each_metal_has)": "Ga at 1.84 Å (4 O), Zn at 2.02 Å (4 O), In at 2.11 Å (5 O)", "from_the_defect_Å": 3.22, "in_the_perfect_film": "Ga at 1.90 Å (4 O), Zn at 1.93 Å (3 O), Zn at 2.14 Å (4 O), In at 2.19 Å (5 O)", "moved_from_there_Å": 0.15, "initial-state_shift_in_r²SCAN_eV": -0.06, "of_which_the_change_from_the_perfect_film_eV": -0.95, "shift_with_the_hole_eV": {"r²SCAN": -0.1, "LAK": -0.1, "HSE06": -0.09}}, {"line": "Zn 2p of atom 48", "is": "the most changed metal within 4 Å", "neighbours": "O at 1.83, 1.86 and 1.91 Å; nearest metal Ga at 2.94 Å", "from_the_defect_Å": 2.4, "in_the_perfect_film": "O at 1.89, 1.96, 1.98 and 1.98 Å; nearest metal Zn at 2.87 Å", "moved_from_there_Å": 0.44, "initial-state_shift_in_r²SCAN_eV": 0.6, "of_which_the_change_from_the_perfect_film_eV": 0.99, "shift_with_the_hole_eV": {"r²SCAN": 0.47, "LAK": 0.4, "HSE06": 0.47}}], "other_atoms_within_4_Å": {"columns": "the atom (and its neighbours), its distance from the defect in Å, its initial-state shift in r²SCAN, and the change in that from the perfect film, in eV", "rows": ["Zn 60 (3 O, was 4 O) 2.26 0.95 0.94", "O 145 (In2Zn2) 2.29 0.29 0.67", "Zn 49 (3 O, was 4 O) 2.40 0.54 0.90", "O 156 (GaZn2) 2.67 0.12 0.15", "O 87 (Ga2Zn) 2.92 0.49 0.11", "O 106 (GaZn2) 2.97 0.10 0.51", "O 144 (GaZn2) 3.12 -0.32 0.27", "O 85 (InZn2) 3.32 -0.37 0.16", "Zn 64 (4 O, was 3 O) 3.34 0.98 0.17", "Zn 62 (5 O) 3.39 -0.08 0.06", "O 131 (InGaZn, was InGaZn2) 3.39 -0.31 -0.24", "O 124 (InZn3) 3.42 0.54 0.33", "Ga 47 (4 O) 3.51 -0.09 0.05", "O 102 (In2Zn) 3.94 -0.30 0.20", "O 136 (InGaZn) 3.94 -0.58 0.15", "In 15 (6 O) 3.96 -0.20 0.06"]}, "initial-state_shifts_in_r²SCAN_of_the_cell's_95_O": {"mean_change_from_the_perfect_film_of_the_11_within_4_Å_eV": 0.12, "greatest_eV": {"here": 0.91, "at_the_same_sites_in_the_perfect_film": 0.9}, "number_over_+0.8_eV": {"here": 3, "at_the_same_sites_in_the_perfect_film": 1}}, "rough_addition_to_the_shifts_beside_the_defect_if_it_were_alone,_with_no_background_or_free_carriers,_as_a_point_charge_in_the_film's_calculated_static_permittivity_eV": 0.39, "mean_seconds_for_one_hole_on_16_vCPUs,_with_the_last_two_starting_from_r²SCAN's_orbitals": {"the start in PBEsol": 348, "r²SCAN": 484, "LAK": 532, "HSE06": 3698}, "run_times": ["r²SCAN ground state, with core levels and field gradients, in VASP, 2 runs (167 to 168 atoms): 577 to 638 s each on 16 vCPUs (AMD EPYC, Intel Xeon).", "single points with a core hole in r²SCAN, then LAK, then HSE06, in VASP, 2 runs (167 atoms): 3,458 to 6,668 s each on 16 vCPUs (AMD EPYC, Intel Xeon).", "LAK ground state, with core levels and field gradients, in VASP (167 atoms): 651 s on 16 vCPUs (AMD EPYC).", "HSE06 ground state, with core levels and field gradients, in VASP (167 atoms): 3,214 s on 16 vCPUs (AMD EPYC)."]}